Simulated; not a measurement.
{"guest": "Rh", "face": "CoAl(110)", "about": "Rh in place of Al, from the face inwards. That bears on whether it gathers at the face of a growing film of CoAl, or is buried in it. The face was cut from the crystal with a = 2.84 Å, with Al and Co outermost. It's the face that NiAl and RhAl have lowest in rev-vdW-DF2, and its surface energy is 5% above that of CoAl's own lowest, (210), at the middle of the film's range of chemical potentials. In r²SCAN+rVV10 a thinner clean slab has a lower magnetic state, which isn't used.", "method": "Plane-wave PAW DFT in VASP 6.6.1, with its usual datasets at 450 eV. rev-vdW-DF2 made the structures, from the proposals of the learned potential PET-MAD. RPBE, BEEF-vdW and r²SCAN+rVV10 are single points on those, with all lengths scaled to each one's own lattice. The face is an ideal one, in a small cell with no other defect, and energies are electronic unless they say otherwise. The slab is Al36Co36, 10.1 Å thick with its lowest 24 atoms held, in a cell of 0.68 nm² by 23.5 Å. Its k-mesh is 3×3 for structures and 4×4 shifted for energies, which are extrapolated from a Gaussian smearing of 0.2 eV, and have a dipole correction. The slab's runs have no spin, and each state was tested for a magnet from one start in rev-vdW-DF2. Against rev-vdW-DF2's, lengths are +1.3% in RPBE, +0.7% in BEEF-vdW, -0.7% in r²SCAN+rVV10. The guest is counted from solid Rh, and the atom that it replaces from solid Al, which needn't be in equilibrium with this compound.", "search": "One Al atom was replaced in each of 3 of its planes. At each site, PET-MAD relaxed 32 starts up to 1.5 Å off the site, and DFT the lowest one or two that stayed within 2.4 Å of it and left the other atoms on theirs. Any structure in which whole planes of the film had slid was set aside, even if lower, since these values are for the unfaulted film. The guest may be lower between the atoms, on top of the face, or where a neighbour has filled the site, none of which is sought here, and nor is any barrier.", "known_errors": ["Our check against measurements, mostly quoted ones, had only lone atoms in pure metals, with no halogen and only two on a lattice site. It added the interstitials' zero-point energies. For the deepest H's energy against the enthalpy of solution in the bulk, in 14 cases (H), rev-vdW-DF2 was off by a mean 0.11 eV (24% of their mean size), and by 21% in the changes between them, which met our mark. The first figure is 42% in RPBE, 52% in BEEF-vdW and 23% in r²SCAN+rVV10. For the face's state against the deepest, beside the enthalpy of segregation, in 15 cases (C, S, Si and H), rev-vdW-DF2 was off by a mean 0.29 eV (23% of their mean size), and by 56% in the changes between them, which missed our mark. The first figure is 25% in RPBE, 25% in BEEF-vdW and 30% in r²SCAN+rVV10. Those on a lattice site were off by 0.70 eV (50%) and 0.75 eV (79%), against measurements that we had marked beforehand as weak.", "In random samples, the differences between a case's states and tops moved by a mean 0.01 eV (1% of their mean size) and at most 0.10 eV, in 174 cases, with two more k-points each way in rev-vdW-DF2. Lone atoms' formation energies then moved by a mean 0.01 eV (1% of their mean size) and at most 0.14 eV, in 171 cases. The Bader charges' grid wasn't tested.", "Our DFT code, a second code with its own datasets, differed on the energies between states and tops by a mean 0.02 eV (1% of their mean size) and at most 0.14 eV, in 122 cases, and in r²SCAN+rVV10 by a mean 0.02 eV (1% of their mean size) and at most 0.15 eV, in 122 cases. It didn't repeat the formation energies.", "On lattice sites, a larger slab moved those differences in rev-vdW-DF2 by a mean 0.11 eV (13% of their mean size) and at most 0.53 eV, in 18 cases, and the formation energies by a mean 0.09 eV (5% of their mean size) and at most 0.59 eV, in 20 cases.", "Between the atoms, a larger slab moved those differences in rev-vdW-DF2 by a mean 0.08 eV (4% of their mean size) and at most 0.37 eV, in 9 cases, and the formation energies by a mean 0.05 eV (4% of their mean size) and at most 0.20 eV, in 9 cases.", "With three times the starts, on the same potential, 1 of 119 states and 1 of 15 tops were new or over 0.05 eV lower."], "sites": [{"site_under_the_outermost_atoms_Å": 0.0, "the_guest_lies": "in the site", "formation_energy_eV": {"rev-vdW-DF2": 1.71, "RPBE": 1.5, "BEEF-vdW": 1.57, "r²SCAN+rVV10": 1.87, "range": "0.37 eV, 22% of their mean size", "signs": "agree"}, "energy_over_that_at_4.1_Å_eV": {"rev-vdW-DF2": -0.46, "RPBE": -0.57, "BEEF-vdW": -0.61, "r²SCAN+rVV10": -0.7, "range": "0.24 eV, 41% of their mean size", "signs": "agree"}, "in_rev-vdW-DF2": {"move_off_the_site_Å": 0.06, "height_over_the_clean_face's_outermost_atoms_Å": -0.06, "nearest_neighbours_Å": {"Co": [2.48, 2.48, 2.48, 2.48, 2.52, 2.52], "Al": [2.75, 2.75, 2.88, 2.88]}, "bader_charge_e": -0.64, "largest_move_of_a_film_atom_Å": 0.09, "it_and_its_neighbours_Å": "Rh 0.00 0.00 -0.06; Co -2.39 0.63 -0.21; Co 2.39 -0.63 -0.21; Co 1.47 2.00 -0.20; Co -1.47 -2.00 -0.21; Co 0.47 -1.33 -2.14; Co -0.47 1.33 -2.14; Al 0.92 -2.59 0.01; Al -0.92 2.59 0.01; Al 1.89 0.67 -2.13; Al -1.89 -0.67 -2.13"}}, {"site_under_the_outermost_atoms_Å": 2.1, "the_guest_lies": "in the site", "formation_energy_eV": {"rev-vdW-DF2": 1.96, "RPBE": 1.86, "BEEF-vdW": 1.98, "r²SCAN+rVV10": 2.32, "range": "0.46 eV, 23% of their mean size", "signs": "agree"}, "energy_over_that_at_4.1_Å_eV": {"rev-vdW-DF2": -0.22, "RPBE": -0.21, "BEEF-vdW": -0.2, "r²SCAN+rVV10": -0.25, "range": "0.05 eV, 23% of their mean size", "signs": "agree"}, "in_rev-vdW-DF2": {"move_off_the_site_Å": 0.06, "height_over_the_clean_face's_outermost_atoms_Å": -2.06, "nearest_neighbours_Å": {"Co": [2.44, 2.44, 2.49, 2.49, 2.49, 2.49, 2.55, 2.55], "Al": [2.82, 2.82, 2.83, 2.83, 2.83, 2.83]}, "bader_charge_e": -0.71, "largest_move_of_a_film_atom_Å": 0.11, "it_and_its_neighbours_Å": "Rh 0.00 0.00 -2.06; Co 0.51 -1.43 -0.15; Co -0.51 1.43 -0.15; Co -1.42 -2.04 -2.12; Co 1.42 2.04 -2.12; Co -2.39 0.70 -2.12; Co 2.39 -0.70 -2.12; Co -0.48 1.36 -4.16; Co 0.48 -1.36 -4.16; Al 1.86 0.65 -0.04; Al -1.85 -0.65 -0.04; Al -1.86 -0.66 -4.09; Al 1.86 0.66 -4.09; Al 0.94 -2.67 -2.13; Al -0.94 2.67 -2.13"}}, {"site_under_the_outermost_atoms_Å": 4.1, "the_guest_lies": "in the site", "formation_energy_eV": {"rev-vdW-DF2": 2.17, "RPBE": 2.07, "BEEF-vdW": 2.18, "r²SCAN+rVV10": 2.57, "range": "0.50 eV, 22% of their mean size", "signs": "agree"}, "in_rev-vdW-DF2": {"move_off_the_site_Å": 0.04, "height_over_the_clean_face's_outermost_atoms_Å": -4.09, "nearest_neighbours_Å": {"Co": [2.48, 2.48, 2.5, 2.5, 2.5, 2.5, 2.52, 2.52], "Al": [2.78, 2.78, 2.8, 2.8, 2.83, 2.83]}, "bader_charge_e": -0.79, "largest_move_of_a_film_atom_Å": 0.08, "it_and_its_neighbours_Å": "Rh 0.00 0.00 -4.09; Co -0.48 1.37 -2.08; Co 0.48 -1.37 -2.08; Co 2.40 -0.68 -4.13; Co -2.40 0.68 -4.13; Co 1.44 2.04 -4.13; Co -1.44 -2.04 -4.13; Co 0.48 -1.36 -6.15; Co -0.48 1.36 -6.15; Al 1.86 0.66 -2.13; Al -1.87 -0.66 -2.13; Al 0.93 -2.64 -4.11; Al -0.93 2.64 -4.11; Al -1.87 -0.66 -6.11; Al 1.87 0.66 -6.11"}}], "run_times": ["rev-vdW-DF2 single points on a crystal at several volumes in VASP, 3 runs (1 to 2 atoms): 338 to 364 s each on 16 vCPUs (AMD EPYC).", "RPBE single points on a crystal at several volumes in VASP, 3 runs (1 to 2 atoms): 19 to 28 s each on 16 vCPUs (AMD EPYC, Intel Xeon).", "BEEF-vdW single points on a crystal at several volumes in VASP, 3 runs (1 to 2 atoms): 242 to 388 s each on 16 vCPUs (AMD EPYC, Intel Xeon).", "r²SCAN+rVV10 single points on a crystal at several volumes in VASP, 3 runs (1 to 2 atoms): 82 to 100 s each on 16 vCPUs (AMD EPYC).", "a search with the learned potential PET-MAD, 4 runs (72 atoms): 43 to 67 s each on 16 vCPUs (AMD EPYC, Intel Xeon).", "rev-vdW-DF2 relaxation of a slab in VASP, with the learned potential PET-MAD choosing the steps, 5 runs (72 atoms): 583 to 989 s each on 16 vCPUs (AMD EPYC, Intel Xeon).", "rev-vdW-DF2 single point on a slab in VASP, with Bader's charges by critic2, 4 runs (72 atoms): 535 to 681 s each on 16 vCPUs (AMD EPYC, Intel Xeon).", "RPBE, BEEF-vdW and r²SCAN+rVV10 single points on a slab in VASP, 4 runs (72 atoms): 2,244 to 3,101 s each on 16 vCPUs (AMD EPYC, Intel Xeon).", "rev-vdW-DF2 test for spin in VASP, 4 runs (72 atoms): 4,205 to 10,597 s each on 16 vCPUs (AMD EPYC, Intel Xeon)."]}